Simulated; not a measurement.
{"step": "SiH2I2* → SiHI2* + H*", "covered_by": "I*, 13 in the cell, or 8.3 a nm²", "face": "IrSi(011)", "about": "Part of a network of reactions for the thermal atomic layer deposition of IrSi on itself. The slab was cut from the crystal at rev-vdW-DF2's lattice (a = 5.556, b = 3.295, c = 6.265 Å), and is 7.4 Å thick, with its lowest 50% of atoms held and Si outermost. In rev-vdW-DF2 it had the lowest surface energy, by only 1 to 3%, of 38 endings of 9 low-index faces that aren't polar, each in its smallest cell, at chemical potentials midway between those of the film's equilibria with its two neighbouring solids. In rev-vdW-DF2's tests of this slab with Cl, CO and an adatom, a finer k-mesh than the energies' moved an energy of adsorption by up to 0.03 eV (1.6%), and more held layers by 0.07 eV (4.1%), where the percentages are of those energies' mean size.", "method": "Plane-wave PAW DFT in our DFT code. rev-vdW-DF2 made the structures and vibrations, from starts that learned potentials proposed, and r²SCAN+rVV10, optB88-vdW and RPBE are single points on those structures. optB88-vdW is close kin to rev-vdW-DF2, so their agreement shows little. RPBE has no dispersion, so it binds large fragments too weakly, to the slab and to each other. A star marks what is adsorbed. Energies are electronic, with no zero-point energy unless they say so. PET-MAD ran with D3 dispersion. The slab is Ir48Si48, with its lowest 48 atoms held, in a cell of 1.57 nm² by 27.5 Å, with a dipole correction. Its k-mesh is 2×2 shifted for structures and 2×2 shifted for energies, which are extrapolated from a Gaussian smearing of 0.2 eV. Each energy had a search for lower electronic states. rev-vdW-DF2's also tested for a magnet, and the other methods have spin only where it found one. In a bond or a structure the slab's atoms are marked (s) and the layer's (l), and z is from the slab's highest atom under the layer alone. Atoms count as bonded within 1.22 times the sum of their covalent radii plus 0.1 Å, and hollows of different stacking aren't told apart. Wavenumbers are with the slab held still, so by the reduced mass the stretch of a bond to one of its atoms is too low, by up to about half where that atom is much the lighter. The layer is held still too, so the stretch of a heavy atom's bond to one of its light atoms can be several times too low. The layer's copies are spectators, and whatever the equation names is added to them. Every structure has that same count, which stay whole on the slab but are arranged anew, and its energy is taken against the layer alone, as its own search arranged it, which needn't be the lowest way. What is added can squeeze the spectators into the rest of a small cell, which can cost more than on a wide face at this coverage. Only a metal atom that is added, bare or in a complex, may bond to spectators, and not if one of its ligands is their like. Any other bond to one counts as another species, and so as another step. Whether such a layer would form, or last at a process's temperature, isn't tested here. Each reactant and product is at its lowest found, in a cell of its own with the whole layer. But SiH2I2* was sought by landing the free molecule, so a lower form may lie behind a barrier. A path may pass through such a form, and the values still count from the given one.", "the_layer_alone_in_rev-vdW-DF2": {"copies_by_their_bonds": {"I to 1 Si": 6, "I to 2 Ir and 1 Si": 5, "I to 2 Ir": 2}}, "search": "The learned potential PET-MAD began 36 scans and 80 guesses with the bonds half made, tried tops in 64 further arrangements of the spectators, and refined the lowest.", "known_errors": ["Against 15 barriers of small molecules on Ru, Rh, Ir and NiAl, derived from measurements (three are those of functionals that match molecular beams, one of them RPBE), the mean absolute error was 0.41 eV (46% of the mean size) in rev-vdW-DF2, 0.50 (55%) in r²SCAN+rVV10, 0.35 (39%) in optB88-vdW and 0.16 (18%) in RPBE. On average rev-vdW-DF2 put the 7 from the gas 0.56 eV (77%) too low, the 5 splittings on the surface 0.29 eV (31%) too low and the 3 recombinations 0.28 eV (22%) too high. In rev-vdW-DF2, 29 differences between them of over 0.2 eV (0.87 on average) were 58% off, and 86% had the right sign. So rev-vdW-DF2 missed our pass mark (0.2 eV and 25%, with differences under 50% off and 85% right in sign). RPBE met it. Trends between faces are barely tested. No measured case had a halogen, a precursor or a large ligand, or was on Mo or a silicide.", "That check is of clean faces. Among spectators only two values were checked, water's binding among O on Ru and CO's barrier to burning among O on Rh (with 0.44 of a layer, against the measured 0.5), and the mean absolute error was 0.18 eV (20% of the mean size) in rev-vdW-DF2, 0.33 (37%) in r²SCAN+rVV10, 0.18 (21%) in optB88-vdW and 0.27 (30%) in RPBE. These are too few for a pass.", "A lower arrangement may exist. A fragment that is no step's reactant has seldom had such a start.", "Of 161 random states and tops on covered faces, a search twice as long from another seed found one lower by over 0.1 eV for 29 (18%), by 1.12 eV at most, and only a higher one for 25. It found one for 1 of the 2 that had none.", "In 14 random cases with no spin in the narrower cells, VASP's r²SCAN+rVV10 gave the saddles' heights over their two ends within 0.008 eV of this program's on average (1.0% of their mean size), and 0.04 eV at worst."], "outcome": "Its barrier is unknown, which doesn't show that the step is slow. The search with the potential found no path from these reactants to these products. That may mean that the layer leaves it no room or reacts with it, or only that the search failed.", "reaction_energy_eV": {"covered": {"rev-vdW-DF2": 0.75, "r²SCAN+rVV10": 0.83, "optB88-vdW": 1.02, "RPBE": 1.7, "range": "0.95 eV, 88% of their mean size (0.27 eV without RPBE)", "signs": "agree"}, "clean": {"rev-vdW-DF2": -1.74, "r²SCAN+rVV10": -2.06, "optB88-vdW": -1.51, "RPBE": -1.57}}, "notes": ["SiH2I2* is bound differently on the clean face (I to 1 Si), so the two faces' values are of unlike states."], "doubts": ["Some of these results are doubtful; see the notes after them."], "notes_on_the_results": {"doubts": ["In rev-vdW-DF2 1 of 5 starts of SiH2I2* on the clean face didn't stay as they were. The lowest of those became SiHI2* + H*, 1.28 eV below the given state, which may be short-lived.", "On PET-MAD 29 of 112 starts of SiH2I2* on the clean face broke up, so it may split as it lands. Its state is only the lowest that stayed whole.", "In rev-vdW-DF2 1 of 5 starts of SiHI2* didn't stay as they were. The lowest of those bonded to a spectator, or changed or pushed off one, 0.16 eV above the given state.", "In rev-vdW-DF2 2 of 5 starts of SiHI2* on the clean face didn't stay as they were. The lowest of those became SiHI* + I*, 0.56 eV below the given state, which may be short-lived."]}, "run_times": ["a search for a fragment's layers with the learned potential PET-MAD (116 atoms): 2,342 s on 16 vCPUs (AMD EPYC).", "anneals by molecular dynamics, and relaxations with a learned potential, and not DFT (109 atoms): 118 s on one shared H100.", "relaxations with a learned potential, and not DFT (109 atoms): 2 s on one shared H100.", "rev-vdW-DF2 relaxation of a slab in our DFT code, 4 runs (109 atoms): 211 to 258 s each on 16 vCPUs (AMD EPYC).", "rev-vdW-DF2 single point on a slab in our DFT code, with a search for lower electronic states (109 atoms): 500 s on 16 vCPUs (AMD EPYC).", "a search for a fragment's poses with the learned potential PET-MAD (101 atoms): 644 s on 16 vCPUs (AMD EPYC).", "a search for a step's saddles with the learned potential PET-MAD, 2 runs (101 to 114 atoms): 825 to 1,939 s each on 16 vCPUs (AMD EPYC, Intel Xeon).", "a search for a fragment's poses among spectators with the learned potential PET-MAD (114 atoms): 569 s on 16 vCPUs (Intel Xeon)."]}